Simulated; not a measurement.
{"title": "Diffusion of Si through MoP, by P vacancies", "series": ["Guests in MoP, on the P site", "Si in conducting borides, oxides and phosphides, on a non-metal's site"], "method": "Plane-wave PAW DFT in our DFT code, in a neutral periodic cell of the ideal crystal, of fixed size, at 0 K, with no zero-point energy or spin–orbit coupling. The learned potential PET-OMat-S 1.0 proposed starting structures, and gives none of the values. r²SCAN relaxed them with quicker settings: a 2×2×2 k-mesh, a smearing of 0.2 eV, coarser grids, larger cores for a host's late metals, and plane waves that fade out around 390 eV. r²SCAN's energies are single points at those structures, on a 5×5×5 mesh (interpolated from a coarser one) with that cutoff at 450 eV and a search for lower electronic and magnetic states, and are extrapolated from a smearing of 0.1 eV to none. PBEsol, RPBE and optB86b-vdW gave single points on the coarse mesh, with spin only where r²SCAN has moments and with those structures stretched to each one's own lattice, and take r²SCAN's correction for the mesh. HSE06 did likewise at r²SCAN's lattice, for r²SCAN's lowest form and highest saddle alone, though a hybrid on so coarse a mesh is unreliable in a conductor.", "search": "The potential found 19 forms and tried 87 paths between them. r²SCAN then made 17 relaxations, screened the saddles that could matter by single points, and made 7 climbing-image elastic bands, from bent starts. No saddle's vibrations were calculated. The search allows one vacancy, within 5.8 Å of the guest, and at most one host atom on a wrong site, so it leaves out clusters of vacancies. This is diffusion through the perfect lattice, while in a real film grain boundaries are often much faster.", "definitions": "The migration barrier is the highest saddle of the lowest path found on which the guest can travel without end, over the defect's lowest form. The pair has to travel as a whole, so the vacancy must also get round the guest, or leave it and come back. A binding energy is positive where the two attract. The activation energies are the highest saddle over the lone guest on its site, with and without the cost of making the vacancy, and hold at low temperature while few guests are paired. But where a vacancy costs less than the binding energy, most guests on these sites are paired in equilibrium, so the one with equilibrium vacancies counts from the pair, and equals the migration barrier. Clusters aren't allowed for. A guest that prefers another sort of site has to pay that difference too. A removed host atom goes to a reservoir at either of two limits. Each is where the host meets that pure element (body-centred cubic Mo; black P) or, if that comes first, where the other element's vacancies cost nothing. Each method has its own limits, which are named as in r²SCAN. These are outer bounds, which ignore antisites, the host's other compounds and any that the guest would form. A relaxation volume is by how much the defect would swell the crystal at a fixed shape (which the bulk modulus also assumes), and directions are on the conventional cell's three axes.", "known_errors": "Against measurements, the main method's activation energies with equilibrium vacancies, taken at a pure element's chemical potential or midway between the two and not at these records' narrower limits, were 51% off on average (2.25 eV, and at worst 101% too high, for Mo in MoSi₂) for 10 cases in TiC, ZrC, NbC, NiAl, MoSi₂, TiSi₂, CoSi₂ and TiN, and 9 were too high. That misses our mark for the values. The other functionals erred alike. The cell's size and the search's limits explain a part. The rest, which wasn't tested, is probably that real samples are off stoichiometry, and diffuse by clusters of defects or along boundaries. So diffusion in a real film may be many decades faster. The barrier wasn't checked apart from the other terms. In tests, a final mesh 1.6 times as dense moved 9 barriers by 0.01 eV on average (0.4% of their size, and 0.03 eV at most), and 21 vacancies' formation energies by 0.03 eV on average (1.4% of their size, and 0.13 eV at most). Cells of twice the size moved 14 barriers by 0.09 eV on average (3.0% of their size, and 0.39 eV at most), and 12 vacancies' formation energies by 0.07 eV on average (2.3% of their size, and 0.29 eV at most). VASP in our DFT code's place moved 7 barriers by 0.01 eV on average (0.3% of their size, and 0.02 eV at most), and 4 vacancies' formation energies by 0.01 eV on average (0.3% of their size, and 0.02 eV at most). The search can miss a lower path or form. Of 53 routes that a test searched again, twice as hard and with other potentials, 4 ended with a saddle or a resting form over 0.1 eV lower, and 2 with one that much higher, by up to 23% of the barrier. Binding energies are less sure in proportion. The denser mesh moved 7 of them by 0.03 eV on average (9% of their size, and 0.06 eV at most), and the larger cells moved 10 by 0.04 eV (10%, and 0.14 eV at most).", "host": {"name": "MoP", "structure": "WC type", "space_group": "P-6m2 (187)", "r²SCAN lattice constants, Å": [3.236, 3.236, 3.181], "r²SCAN bulk modulus, GPa": 233, "supercell": "128 sites, at least 12.73 Å from their images", "formation energy, eV per atom": {"r²SCAN": -0.71, "PBEsol": -0.76, "RPBE": -0.63, "optB86b-vdW": -0.69}, "r²SCAN mean Bader charges, e": {"Mo": 0.81, "P": -0.81}, "r²SCAN chemical potentials, in eV from the pure elements'": {"Mo-rich": {"Mo": 0.0, "P": -1.41}, "P-rich": {"Mo": -1.41, "P": 0.0}}}, "values": {"migration barrier, eV": {"r²SCAN": 1.96, "PBEsol": 1.92, "RPBE": 1.83, "optB86b-vdW": 1.92, "HSE06": 2.01}, "vacancy's formation energy, eV": {"against pure P": {"r²SCAN": 3.21, "PBEsol": 3.21, "RPBE": 2.8, "optB86b-vdW": 3.13}, "Mo-rich": {"r²SCAN": 1.79, "PBEsol": 1.69, "RPBE": 1.54, "optB86b-vdW": 1.76}, "P-rich": {"r²SCAN": 3.21, "PBEsol": 3.21, "RPBE": 2.8, "optB86b-vdW": 3.13}}, "activation energy with equilibrium vacancies, eV": {"Mo-rich": {"r²SCAN": 3.77, "PBEsol": 3.62, "RPBE": 3.38, "optB86b-vdW": 3.69}, "P-rich": {"r²SCAN": 5.19, "PBEsol": 5.15, "RPBE": 4.64, "optB86b-vdW": 5.06}}, "binding energy of the lowest pair, eV": {"r²SCAN": -0.02, "PBEsol": -0.02, "RPBE": -0.02, "optB86b-vdW": -0.02}, "activation energy at a fixed concentration of vacancies, eV": {"r²SCAN": 1.98, "PBEsol": 1.94, "RPBE": 1.84, "optB86b-vdW": 1.94}, "r²SCAN binding energy of a pair 5.6 Å apart, eV": -0.02, "the path's highest hop that moves the guest": {"in which": "the guest moves 1.7 Å", "its top over the lowest pair, eV": {"r²SCAN": 1.56, "PBEsol": 1.57, "RPBE": 1.49, "optB86b-vdW": 1.55}}, "directions": "That barrier is for travel within the (0 0 1) plane or any equivalent. A vacancy that goes further than 5.8 Å from the guest wasn't tried, and might open more directions at that barrier.", "migration barrier in all three dimensions (an upper bound), eV": {"r²SCAN": 4.25, "PBEsol": 4.54, "RPBE": 4.07, "optB86b-vdW": 4.27}, "agreement": "r²SCAN, PBEsol, RPBE and optB86b-vdW put the migration barrier from 1.83 to 1.96 eV, a spread of 7% of r²SCAN's value."}, "rates": {"about": "Each is log₁₀ of a rate in s⁻¹, as ν exp(−E/kT) with that functional's energy. ν is 10 THz, the frequency in a sine-shaped well of the limiting hop's r²SCAN height, length and mass. That leaves out the entropy and the number of equivalent hops, which can add two or more decades, and an error of 0.1 eV is 0.75 decades at 400 °C.", "one pair's passages over the highest saddle": {"100 °C": {"r²SCAN": -13.5, "PBEsol": -12.9, "RPBE": -11.6, "optB86b-vdW": -12.9}, "400 °C": {"r²SCAN": -1.7, "PBEsol": -1.4, "RPBE": -0.7, "optB86b-vdW": -1.4}, "800 °C": {"r²SCAN": 3.8, "PBEsol": 4.0, "RPBE": 4.4, "optB86b-vdW": 4.0}}}, "the lowest form, in r²SCAN": {"form": "The guest is on a site of P, 0.02 Å from its centre. Empty site: P (5.6 Å from the guest).", "guest's nearest atoms' distances, Å": {"Mo": [2.49, 2.49, 2.49, 2.49, 2.49, 2.49], "P": [3.16, 3.16, 3.23, 3.23]}, "guest's Bader charge, e": -0.12, "guest's Bader volume, Å³": 13.8, "guest's moment, μB": 0.0, "relaxation volume, Å³": -4.4, "atoms around the guest (x y z from it, Å)": "Mo -1.65 0.94 -1.61; Mo -1.65 0.94 1.61; Mo -0.01 -1.90 1.61; Mo -0.01 -1.90 -1.61; Mo 1.65 0.95 -1.61; Mo 1.65 0.95 1.61; P -0.01 0.00 3.16; P -0.01 0.00 -3.16; P 1.60 -2.80 0.00; P -1.63 2.79 0.00; P 3.25 0.05 0.00; P 1.66 2.80 0.00; P -3.25 0.00 0.00; P -1.63 -2.82 0.00"}, "the highest saddle, in r²SCAN": {"on a hop in which": "an atom of P moves 1.7 Å", "that atom's nearest atoms' distances, Å": {"Mo": [2.29, 2.29, 2.38, 2.38, 2.92, 2.92], "P": [2.46]}, "guest's nearest atoms' distances, Å": {"Mo": [2.48, 2.48, 2.5, 2.5, 2.52, 2.52], "P": [3.11, 3.15, 3.15, 3.2]}, "guest's Bader charge, e": -0.17, "guest's Bader volume, Å³": 14.3, "guest's moment, μB": 0.0, "relaxation volume, Å³": -2.1, "atoms around the guest (x y z from it, Å)": "Mo 1.61 0.96 1.62; Mo 1.61 0.96 -1.62; Mo -0.07 -1.91 -1.60; Mo -0.07 -1.91 1.60; Mo -1.72 0.92 -1.60; Mo -1.72 0.92 1.60; P 1.41 2.77 0.00; P -0.06 -0.01 -3.15; P -0.06 -0.01 3.15; P 1.56 -2.79 0.00; P -1.74 2.77 0.00; P -1.69 -2.82 0.00; P -3.32 -0.02 0.00"}, "path": {"about": "Energies here are r²SCAN's with the quicker settings, over form A, which is the lowest with the final ones. These hops can be repeated without end, and each round advances the guest by 2.8 Å along [1 -1 0] on average.", "forms": {"A": {"energy, eV": 0.0, "form": "The guest is on a site of P, 0.02 Å from its centre. Empty site: P (5.6 Å from the guest)."}, "B": {"energy, eV": 1.73, "form": "The guest is on a site of P, 0.07 Å from its centre. Empty or shared sites: P (3.2 Å from the guest), P (5.5 Å from the guest). An atom of P (3.8 Å from the guest) lies off the sites, 2.31 Å from an atom of P."}, "C": {"energy, eV": 0.05, "form": "The guest is on a site of P, 0.07 Å from its centre. Empty site: P (3.2 Å from the guest)."}, "D": {"energy, eV": 1.35, "form": "The guest lies off the sites, 1.75 Å from the nearest. Empty sites: P (1.7 Å from the guest), P (1.8 Å from the guest)."}, "E": {"energy, eV": 1.27, "form": "The guest is on a site of P, 0.2 Å from its centre. Empty or shared sites: P (3.4 Å from the guest), P (3.4 Å from the guest). An atom of P lies off the sites, 2.29 Å from the guest."}}, "hops": [{"from": "A", "to": "B", "in which": "an atom of P moves 1.7 Å", "top, eV": 1.92}, {"from": "B", "to": "C", "in which": "an atom of P moves 1.7 Å", "top, eV": 1.95}, {"from": "C", "to": "D", "in which": "the guest moves 1.7 Å", "top, eV": 1.52}, {"from": "D", "to": "C", "in which": "the guest moves 1.7 Å", "top, eV": 1.52}, {"from": "C", "to": "E", "in which": "an atom of P moves 1.71 Å", "top, eV": 1.63}, {"from": "E", "to": "C", "in which": "an atom of P moves 1.71 Å", "top, eV": 1.63}, {"from": "C", "to": "B", "in which": "an atom of P moves 1.7 Å", "top, eV": 1.95}, {"from": "B", "to": "A", "in which": "an atom of P moves 1.7 Å", "top, eV": 1.92}]}, "run_times": ["r²SCAN relaxation of the perfect supercell, in our DFT code (128 atoms): 72 s on 16 vCPUs (AMD EPYC).", "r²SCAN single points at the full cutoff, on the fine mesh with a search for lower electronic states, and on the coarse mesh, in our DFT code, 2 runs (128 atoms): 1,116 to 1,535 s each on 16 vCPUs (Intel Xeon).", "single points in PBEsol, RPBE, optB86b-vdW, in our DFT code, 4 runs (127 to 128 atoms): 131 to 3,391 s each on 8 vCPUs (AMD EPYC, Intel Xeon).", "relaxations of a reference crystal or molecule in each functional, in our DFT code, 8 runs (1 to 8 atoms): 5 to 62 s each on 8 vCPUs (AMD EPYC).", "a search for forms and paths with the learned potential PET-OMat-S 1.0, which only proposes structures (127 atoms): 692 s on 8 vCPUs (AMD EPYC).", "a stretch of the search for the lowest path, which is many r²SCAN relaxations and elastic bands, in our DFT code, 2 runs (127 atoms): 1,267 to 2,981 s each on 16 vCPUs (AMD EPYC, Intel Xeon).", "r²SCAN single points at the full cutoff, on the fine mesh with a search for lower electronic states, and on the coarse mesh, in our DFT code, 8 runs (127 atoms): 394 to 833 s each on 32 vCPUs (AMD EPYC, Intel Xeon).", "single points in HSE06, in our DFT code (127 atoms): 55 s on one H100.", "a search for single sites' forms with the learned potential PET-OMat-S 1.0, which only proposes structures, 2 runs (127 to 128 atoms): 69 to 295 s each on 4 vCPUs (AMD EPYC).", "r²SCAN relaxations of one site, in our DFT code, 2 runs (127 to 128 atoms): 137 to 143 s each on 8 vCPUs (AMD EPYC)."]}